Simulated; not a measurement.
{"formula": "C10H6O4", "space_group": "P2_1/c", "property": "orbital make-up of the electronic states", "method": {"name": "r²SCAN+rVV10, with Löwdin's projections of the states", "program": "our DFT code", "known_error": "In our tests on 61 crystals, our DFT code and VASP agreed within 0.05 eV on a centre and 1 point on a share nine times in ten, but another choice of orbitals often changes a share by 10 to 60% of itself, and typically moves a centre by 0.1 eV, or by 0.3 for an early metal's d and 0.7 for a metal's p."}, "notes": ["Our DFT code projects the states on free atoms' orbitals, made orthogonal by Löwdin's method, and our own script averages over energy, so counts and shares are approximate.", "A shell's centre is the mean energy of the middle 80% of its filled states, over all its element's atoms, and its marks are the means around their 10% and 90% points. Its count includes its share of the bonds, so a formally empty shell has one too.", "Energies are from the valence-band top, and states are counted down to −12 eV. A shell may have gaps between its marks, so its centre is a mean and needn't be a level. Weight in a distant band can pull a mark far out, and the centre too.", "The shares of the highest filled and the lowest empty state are means over any states that are degenerate with them. Those within 0.3 eV can differ, since a flatter band nearby can outweigh that state.", "The rest of the states lies in shells that aren't named, such as most elements' outer s, or in no orbital, as between the atoms."], "caution": "Some of these results are doubtful; see the notes after them.", "structure": {"cell": {"a": 6.005, "b": 12.095, "c": 5.553, "beta": 108.86}, "sites": [["C", "4e", 0.0809, 0.0224, 0.4439], ["C", "4e", 0.1775, 0.6282, 0.6697], ["C", "4e", 0.1907, 0.5182, 0.7771], ["C", "4e", 0.3014, 0.1563, 0.378], ["C", "4e", 0.3313, 0.0705, 0.2354], ["H", "4e", 0.0692, 0.6894, 0.7268], ["H", "4e", 0.376, 0.2381, 0.4146], ["H", "4e", 0.4455, 0.0693, 0.1199], ["O", "4e", 0.1495, 0.1283, 0.506], ["O", "4e", 0.2852, 0.6536, 0.5244]], "relaxed_in": "r²SCAN+rVV10", "starting_structure": "a measured one from the Crystallography Open Database"}, "values": {"filled_shells": {"C 2p": {"electrons_per_atom": 2.5, "centre_eV": -5.51, "lower_mark_eV": -9.9, "upper_mark_eV": -1.3}, "H 1s": {"electrons_per_atom": 0.7, "centre_eV": -6.83, "lower_mark_eV": -10.2, "upper_mark_eV": -2.8}, "O 2p": {"electrons_per_atom": 4.3, "centre_eV": -4.78, "lower_mark_eV": -8.5, "upper_mark_eV": -1.0}}, "shares_within_0.3_eV_of_the_valence_band_top_percent": {"C 2p": 90, "O 2p": 9, "the rest": 1}, "shares_within_0.3_eV_of_the_conduction_band_bottom_percent": {"C 2p": 66, "O 2p": 31, "the rest": 3}, "shares_of_the_highest_filled_state_percent": {"C 2p": 91, "O 2p": 8, "the rest": 1}, "shares_of_the_lowest_empty_state_percent": {"C 2p": 66, "O 2p": 32, "the rest": 2}}, "ground_state": {"method": "r²SCAN+rVV10", "program": "our DFT code", "energy_above_hull_meV_per_atom": 351, "magnetic_order": "none"}, "notes_on_the_results": {"notes": ["What a shell has below the lowest energy that is counted, as in the 2s bands of N, O and F, is left out, so its count can be short. That limit may run through a band here, so the marks and centres of H 1s may depend on it.", "The remaining notes are on the crystal's structure and ground state.", "In our tests on crystals of molecules, so narrow a gap in r²SCAN+rVV10 was typically 25 to 40% narrower than HSE06's, which may itself be too narrow."]}, "run_times": {"this_property": ["Our DFT code, r²SCAN+rVV10 single point with density of states (40 atoms, 75 k-points, 550-point k-mesh for the density of states): 87 s on 16 vCPUs (Intel Xeon)."]}}